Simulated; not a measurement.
{"material": "amorphous Ge₃₁Si₂₆Se₂₂Te₂₁", "family": "selector and phase-change alloys", "design": {"base": "Te", "second": "Si", "second_percent": 26, "third": "Ge", "third_percent": 31, "fourth": "Se", "fourth_percent": 22}, "nominal_atomic_percent": {"Ge": 31.0, "Se": 22.0, "Si": 26.0, "Te": 21.0}, "method": "One cell of this glass, which learned potentials quenched from the melt and DFT then relaxed. One cell's values scatter about the glass's. The melts were cooled under a load, which was chosen to bring six trial glasses near their measured densities. So fast a quench leaves more disorder than a real glass has, and the composition may really crystallise or unmix. VASP then calculated the cells in r²SCAN+rVV10 at one k-point, without spin. A cell counts as relaxed if no force is over 0.15 eV/Å. A learned potential proposes how the ions follow a strain or a field, and directions in which it slides are pinned. That can leave one cell's modulus a fifth too high. The moduli are Voigt's averages, an upper bound. Neighbours are counted within 0.4 Å of the sum of their covalent radii but not across four-membered rings, and their means are over the atoms. The mean bond length averages each kind of bond's median. The formation energy is from the elements' crystals and molecules, whose runs had their own cutoff and k-meshes, with no correction. The electrons' responses are plain r²SCAN's. The spectrum is of independent electrons on a finer mesh, with the empty bands raised by HSE06's shift. Tauc's line is fitted where α is 100,000 to 400,000 per cm. The index is at 1550 nm, from that spectrum alone. The index leaves out the defects' absorption, below the Tauc gap or under 0.25 eV in r²SCAN. A nearly gapless cell's index can be a fifth from the others'.", "check_against_measurements": {"summary": "Against measurements on chalcogenide films and glasses, this method's mean error, and its root-mean-square error in a change, were: density 3% low and 4% (32 cases, and 1 with no value); Young's modulus 14% low and 20% (32 cases); index 7% high and 11% (18 cases); dielectric constant κ 4% high and 24% (8 cases, and 2 with no value); Tauc gap 22% low and 29% (27 cases). Over amorphous materials of all sorts, they were 1% high and 2% for 50 bond lengths, and 1% high and 13% for 53 coordination numbers. Between like materials the Tauc gap did no better than predicting no change. There were too few cases to judge dielectric constant κ. No formation energy or thermal conductivity was compared.", "properties": {"density": {"bar": "met", "least_change_taken_as_resolved": "10%"}, "Young's modulus": {"bar": "missed, with an error in a change of 20%, against a bar of 13% and 44% for predicting no change", "least_change_taken_as_resolved": "22%"}, "refractive index": {"bar": "missed, with an error in a change of 11%, against a bar of 3.5% and 22% for predicting no change", "least_change_taken_as_resolved": "13%"}, "mean bond length": {"bar": "missed, with an error in a change of 2.7% among films, against a bar of 2% and 22% for predicting no change", "least_change_taken_as_resolved": "4%"}, "mean coordination number": {"bar": "missed, with an error in a change of 13% (15% among films), against a bar of 10% and 69% for predicting no change", "least_change_taken_as_resolved": "17%"}}, "failed": {"Tauc gap, between like materials": "an error in a change of 29%, against a bar of 9% and 24% for predicting no change"}}, "atoms_in_the_cell": {"Ge": 31, "Se": 22, "Si": 26, "Te": 21}, "density_g_per_cm3": 4.338, "youngs_modulus_gpa": 30.469, "mean_coordination": 3.14, "mean_bond_length_angstrom": 2.464, "formation_energy_ev_per_atom": -0.031, "bulk_modulus_gpa": 24.83, "shear_modulus_gpa": 11.76, "failures": [], "structure_from_the_learned_potential": {"cubic_cell_side_angstrom": 14.17, "positions_angstrom": {"Ge": [[13.763, 6.522, 11.021], [3.112, 5.441, 13.588], [10.171, 4.702, 3.895], [5.417, 12.7, 13.762], [5.675, 9.633, 8.044], [14.113, 8.455, 7.125], [13.672, 9.859, 9.207], [6.783, 10.536, 13.891], [1.925, 4.307, 2.728], [7.447, 0.582, 6.985], [2.988, 7.244, 11.927], [8.775, 9.617, 5.394], [0.896, 9.618, 0.484], [2.846, 11.125, 11.304], [3.851, 5.429, 5.326], [8.154, 2.043, 0.442], [0.967, 11.833, 9.806], [7.238, 3.0, 6.281], [10.321, 7.867, 9.683], [11.035, 4.801, 1.558], [9.773, 7.034, 11.944], [6.895, 0.574, 12.998], [3.577, 1.88, 5.285], [1.745, 9.274, 12.423], [11.106, 10.341, 9.249], [8.541, 6.89, 8.089], [10.443, 2.295, 4.765], [4.985, 10.118, 10.451], [5.44, 4.612, 13.136], [9.702, 4.582, 12.029], [8.082, 8.147, 13.505]], "Se": [[10.706, 11.001, 11.614], [12.483, 2.55, 10.24], [4.753, 13.83, 1.697], [0.931, 4.987, 4.821], [7.224, 10.072, 3.605], [5.228, 7.989, 11.525], [5.577, 2.443, 14.105], [3.264, 13.0, 12.703], [9.691, 8.335, 1.182], [4.504, 10.733, 6.285], [6.005, 4.695, 10.817], [8.627, 11.961, 0.557], [11.297, 13.573, 2.302], [2.437, 7.707, 7.172], [13.142, 10.997, 0.314], [4.146, 3.56, 3.415], [13.785, 13.502, 5.329], [13.686, 13.207, 11.246], [0.674, 10.646, 6.152], [11.666, 1.66, 13.65], [1.437, 2.92, 7.677], [0.244, 8.122, 3.669]], "Si": [[0.493, 2.871, 5.565], [12.659, 6.35, 0.529], [11.84, 3.466, 12.221], [9.127, 7.226, 5.776], [12.935, 0.516, 7.1], [12.361, 2.824, 1.344], [0.088, 1.152, 10.663], [0.657, 0.899, 8.451], [2.609, 9.552, 5.909], [0.593, 2.913, 1.269], [13.85, 8.887, 11.358], [0.409, 7.469, 1.485], [12.213, 9.769, 12.781], [1.284, 3.841, 13.36], [11.947, 1.43, 3.128], [14.092, 1.147, 3.995], [10.001, 12.758, 4.023], [2.482, 6.287, 1.55], [13.465, 5.036, 12.9], [6.571, 13.801, 3.021], [8.1, 12.029, 2.795], [8.006, 3.592, 10.646], [9.511, 0.206, 5.749], [2.348, 9.084, 3.661], [11.206, 7.89, 13.707], [9.086, 4.292, 0.134]], "Te": [[7.873, 1.078, 10.63], [1.309, 0.584, 1.973], [5.495, 13.96, 5.31], [2.137, 2.082, 11.802], [5.899, 7.053, 7.732], [8.062, 10.67, 7.73], [4.792, 3.375, 7.192], [2.436, 10.993, 2.046], [8.805, 4.139, 8.236], [11.5, 6.497, 5.274], [11.09, 10.649, 4.895], [7.107, 5.901, 0.594], [7.863, 1.841, 3.03], [1.896, 5.901, 9.994], [2.418, 13.356, 8.222], [7.744, 5.678, 4.333], [4.215, 7.472, 2.939], [12.299, 2.981, 6.582], [12.14, 6.043, 9.053], [10.772, 13.756, 7.902], [7.142, 11.273, 11.283]]}}, "structure_relaxed_by_dft": {"cubic_cell_side_angstrom": 14.148, "positions_angstrom": {"Ge": [[13.68, 6.472, 10.987], [3.159, 5.346, 13.519], [10.054, 4.728, 3.903], [5.302, 12.64, 13.728], [5.604, 9.648, 8.069], [14.036, 8.35, 7.188], [13.562, 9.818, 9.21], [6.644, 10.383, 13.906], [2.051, 4.262, 2.677], [7.276, 0.421, 7.094], [2.983, 7.152, 11.885], [8.635, 9.657, 5.364], [0.921, 9.551, 0.502], [2.742, 11.045, 11.31], [4.004, 5.94, 5.683], [8.209, 2.068, 0.388], [0.885, 11.764, 9.81], [7.341, 2.911, 6.232], [10.37, 7.941, 9.628], [11.016, 4.844, 1.615], [9.856, 7.116, 11.913], [7.17, 0.394, 12.922], [3.806, 2.212, 5.03], [1.714, 9.15, 12.412], [11.064, 10.47, 9.259], [8.552, 6.931, 8.081], [10.397, 2.364, 4.856], [4.897, 10.098, 10.461], [5.479, 4.508, 13.083], [9.72, 4.672, 12.033], [8.156, 8.243, 13.451]], "Se": [[10.673, 10.935, 11.692], [12.424, 2.516, 10.266], [4.607, 13.835, 1.632], [1.361, 4.84, 4.913], [7.075, 10.157, 3.571], [5.197, 7.965, 11.533], [5.661, 2.298, 13.915], [3.045, 12.83, 12.834], [9.679, 8.259, 1.236], [4.516, 10.699, 6.227], [5.989, 4.625, 10.743], [8.51, 11.93, 0.544], [11.314, 13.606, 2.382], [2.487, 7.678, 7.224], [13.192, 11.0, 0.358], [4.264, 3.349, 2.972], [13.742, 13.493, 5.362], [13.591, 13.14, 11.249], [0.635, 10.559, 6.169], [11.615, 1.673, 13.701], [1.429, 2.859, 7.734], [0.312, 7.98, 3.695]], "Si": [[1.401, 2.576, 5.438], [12.694, 6.316, 0.547], [11.813, 3.458, 12.248], [9.022, 7.284, 5.737], [12.825, 0.66, 7.033], [12.345, 2.855, 1.412], [0.042, 1.102, 10.669], [0.56, 0.865, 8.437], [2.597, 9.534, 5.898], [0.587, 2.907, 1.288], [13.771, 8.83, 11.363], [0.47, 7.396, 1.495], [12.217, 9.75, 12.852], [1.282, 3.786, 13.328], [11.936, 1.496, 3.239], [14.114, 1.19, 4.087], [9.888, 12.839, 4.023], [2.543, 6.244, 1.49], [13.461, 5.009, 12.883], [6.416, 13.867, 2.96], [7.99, 12.103, 2.782], [8.061, 3.655, 10.612], [9.331, 0.294, 5.736], [2.38, 9.016, 3.663], [11.241, 7.885, 13.761], [9.081, 4.368, 0.166]], "Te": [[8.177, 1.145, 10.58], [1.088, 0.504, 1.894], [5.233, 14.064, 5.239], [2.121, 2.032, 11.757], [5.883, 7.053, 7.869], [8.008, 10.62, 7.754], [4.818, 3.516, 7.092], [2.514, 10.906, 2.033], [8.823, 4.155, 8.208], [11.392, 6.631, 5.158], [10.953, 10.689, 4.859], [7.051, 5.95, 0.55], [7.75, 1.898, 2.978], [1.841, 5.829, 9.952], [2.334, 13.302, 8.259], [7.637, 5.793, 4.259], [4.266, 7.444, 2.883], [12.37, 3.086, 6.44], [12.072, 5.964, 9.025], [10.674, 13.809, 7.832], [7.124, 11.121, 11.29]]}}, "run_times": ["melt and quench on a learned NEP in LAMMPS, and an anneal on PET-MAD-S 1.6, 6 runs (100 atoms): 1,159 to 1,689 s each on 4 vCPUs (AMD EPYC).", "r²SCAN+rVV10 relaxation in VASP, 6 runs (100 atoms): 347 to 2,303 s each on 16 vCPUs (AMD EPYC).", "r²SCAN response to a field in VASP, 4 runs (100 atoms): 2,263 to 4,394 s each on 16 vCPUs (AMD EPYC).", "r²SCAN+rVV10 force constants in VASP, 4 runs (100 atoms): 376 to 1,238 s each on 16 vCPUs (AMD EPYC).", "r²SCAN+rVV10 elastic constants in VASP, 6 runs (100 atoms): 773 to 1,198 s each on 16 vCPUs (AMD EPYC).", "HSE06 levels in VASP, 4 runs (100 atoms): 122 to 287 s each on 16 vCPUs (AMD EPYC).", "r²SCAN optical spectrum in VASP, 4 runs (100 atoms): 450 to 908 s each on 16 vCPUs (AMD EPYC)."]}